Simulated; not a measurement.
{"reaction": "[NbO(O₂)₂(H₂O)₂]⁻ + H₂O₂ ⇌ [Nb(O₂)₃(H₂O)₂]⁻ + H₂O", "what": "Exchange of hydroxide, oxide or water for H₂O₂, to give Nb(V) with 3 × peroxide, at a net charge of −1", "ligand": {"name": "peroxide", "as_a_neutral_molecule": "H₂O₂", "SMILES_without_its_movable_protons,_and_with_its_donors_numbered": "[O-:1][O-:2]"}, "about": "An equilibrium in water at 25 °C and infinite dilution, of the sort that decides what wet etches, cleans and polishes dissolve and keep in solution. A complex here has one central atom, and is given in its lowest form found, with whatever number of bound waters that has. Ions and ligands are crossed to fill series, so many of these species would really precipitate, polymerise or react further, or form too slowly to be seen, and none of that is considered.", "series": ["Exchange of hydroxide, oxide or water for H₂O₂, to give M(V) with 3 × peroxide, at a net charge of −1", "Exchange of hydroxide, oxide or water for L, with a charge of 0, to give Nb(V) with 3 × L, at a net charge of −1", "Exchange of hydroxide, oxide or water for H₂O₂, to give Nb(V) with n × peroxide, at a net charge of −1", "Exchange of hydroxide, oxide or water for H₂O₂, to give Nb(V) with 3 × peroxide, at a net charge of q"], "method": {"solvent": "There are two models of the water, both inside a continuum. The fuller one gives each solute 12 explicit outer waters, beyond any that are bound to its centre. The other has no outer waters. The continuum has no hydrogen bonds, and hydrates small or highly charged ions too weakly, so without outer waters a reaction that neutralises charge is often too favourable by many powers of ten.", "structures": "The learned potential OrbMol-v2, with a cheap continuum and corrections from DFT, searched the number of bound waters, the donors, the protons' places, the shape and the conformation. The lowest forms were then relaxed in B3LYP-D4 by PySCF, in C-PCM water with SMD's radii, with def2-SVP on H to F, def2-TZVP on heavier atoms (less the main groups' f functions), and diffuse functions on N, chalcogens and halogens. They were ranked by their free energy in ωB97M-V, the main method, less 8 kJ/mol for each bound water, which is our estimate of its gain from outer waters. The lowest was given outer waters, as were any close second and any likely form with one or two more bound waters, which may last only among outer ones. The lowest of those was then taken, by that method and the potential's vibrations, or by DFT's own where those were in doubt. It's used in every method. The model with no outer waters uses the form from which that cluster was begun, which needn't be its own lowest. Except under its clusters, a species is described below as it is with no outer waters.", "outer_waters": "The learned potential searched about 250 arrangements of the outer waters on that form, and B3LYP-D4 relaxed the whole of the likeliest cluster in which the solute keeps its protons and ligands. Its vibrations are from one-sided differences of DFT's forces, less the potential's estimate of their anharmonic error. A solute X has the chemical potential of X(H₂O)₁₂, less that of (H₂O)₁₂ at a twelfth of the liquid's concentration. One minimum so stands for the liquid's many arrangements. Bound waters may come off as it relaxes, which leaves more than 12 outer ones, and those further ones are subtracted at water's own chemical potential. The solute's conformation isn't searched again among the waters, so it may keep an inner hydrogen bond that they would really open. A free ligand, or an ion with only water's ligands, usually has the mean of two or three independent searches. Any CCSD(T) value with outer waters is ωB97M-V's, plus what CCSD(T) changes in the reaction without them, in which each proton is for this counted as H₃O⁺ less H₂O. There is none if a species has another form among the waters.", "free_energies": "All methods share the terms for nuclear motion: a rigid rotor with B3LYP-D4's unscaled harmonic vibrations, from differences of its forces, with Grimme's free-rotor entropy for modes under about 100 cm⁻¹. Small imaginary wavenumbers, which waters' nearly free turns often give, count as real. The terms include the spin's multiplicity and the symmetry number, which for a complex and its clusters is that of its donors on the nearest ideal polyhedron, halved if it's chiral and its ligand isn't. A linear complex has the whole molecule's, if that is larger. Other forms, conformers and orbital degeneracy aren't counted. Solutes are at 1 mol/L, and water is the pure liquid.", "stand_ins": "So it searched again, with a closed-shell element standing in for the centre, for the forms and outer waters of [NbO(O₂)₂(H₂O)₂]⁻, and for the forms and outer waters of [Nb(O₂)₃(H₂O)₂]⁻. DFT relaxed both results with the real element, and the second was taken if it was clearly lower or a new form.", "energies": "Final energies are single points by PySCF, in the def2-TZVPD basis with density fitting, in SMD's continuum of water at 25 °C, with SMD18's radii for Br and I and at least 2 Å for each metal. Elements past Kr have def2's scalar-relativistic core potentials, and there is no other relativity, no spin–orbit coupling and no counterpoise correction. The second continuum is C-PCM, with 1.2 times the van der Waals radii (1.32 Å for H, and at least 2.4 Å for metals) and no surface tensions. The values in a vacuum are on the same structures. There most ions with two or more negative charges don't bind their last electrons, which only the basis holds in. CCSD(T) is a composite estimate of its basis limit in a vacuum, with ωB97M-V's solvation energy added: Hartree–Fock in quadruple zeta, MP2's correlation extrapolated from triple and quadruple zeta (both by PySCF), and Psi4's DLPNO-CCSD(T) less its local MP2 in triple zeta, with its normal cut-offs, but for a tight one on pairs and looser ones on triples. The bases are jun-cc-pV(n+d)Z for H, B to F and Al to Cl, cc-pwCVnZ for the d block, and aug-cc-pwCVnZ less its highest diffuse shell for the heavier p block, with core potentials from Cu on. The d block's outer cores and the heavier p block's d shells are correlated, and other cores are frozen. On 14 small reactions of ours, the local approximation was 0.014 eV (0.6% of their mean size) from canonical CCSD(T) on average, and at most 0.04 eV (3%), and bound every complex a little too weakly. The local approximation can err more for a metal's oxo ions than for other species. On seven such reactions it was within 0.04 eV of canonical CCSD(T) for four, and off by 1.0, 2.2 and 2.3 powers of ten for the rest, the last being for HMnO₄'s pKa with no outer waters, which it puts at −2.0 against the canonical −4.3 (about 50% off).", "water": "With outer waters, a water molecule's chemical potential is the step from (H₂O)₁₂ to (H₂O)₁₃, by the means of about 16 searches of each. Without them, it's that of one molecule in the continuum, at 55.34 mol/L.", "properties": "Charges, spins and Wiberg's bond orders are of ωB97M-V's orbitals in SMD, in intrinsic atomic orbitals that are built on the free atoms' Hartree–Fock orbitals. The frontier levels are that calculation's too, where the lowest empty one is often a diffuse state, and the dipole is about the centre of mass.", "tests": "Of 464 species that were searched again with twice the starts, 13 came out over 14 kJ/mol lower with outer waters, which is 2.5 powers of ten in a constant, and 13 as much higher. The largest fall was 25 kJ/mol. Of 925 searches of outer waters on ions that had several, 1 ended over 25 kJ/mol above their middle one, or the lower of two. Such a stray is left out, but wouldn't be noticed in a complex with a ligand, which nearly always has only one. In 189 reactions with no outer waters, ωB97M-V/def2-QZVPPD was 2.9 kJ/mol from the main method on average (4.2% of their free energies' mean size). In 189 reactions with no outer waters, ωB97M-V by Psi4 was 0.9 kJ/mol from the main method on average (1.3% of their free energies' mean size).", "runs": "The runs below include those on rival forms, whose warnings needn't apply to the forms that are used."}, "results": [{"model": "with 12 outer waters", "equation": "[NbO(O₂)₂(H₂O)₂]⁻ + H₂O₂ ⇌ [Nb(O₂)₃(H₂O)₂]⁻ + H₂O", "known_error": "We found too few measured constants of this sort to check it. As a rough guide, this is the check of our binding constants. Against 553 binding constants that were measured, or follow from measured constants, ωB97M-V's values with 12 outer waters were 2.5 powers of ten off on average (50% of their mean size), with a mean error of +1.8.", "scatter": "Independent searches of one solute's outer waters scatter by about 6 kJ/mol, which here is a standard deviation of about 1.5 in the value.", "log₁₀ K of exchange": {"ωB97M-V": 3.1, "PBE0-D3(BJ)": 2.3, "r²SCAN-D4": 3.6, "CCSD(T)": 3.8}, "agreement": "The 4 methods agree in sign, and span 1.5, or 48% of ωB97M-V's value. They share the structures and the model of the water, whose errors aren't in that spread."}, {"model": "with no outer waters", "equation": "[NbO(O₂)₂(H₂O)₂]⁻ + H₂O₂ ⇌ [Nb(O₂)₃(H₂O)₂]⁻ + H₂O", "known_error": "We found too few measured constants of this sort to check it. As a rough guide, this is the check of our binding constants. Against 553 binding constants that were measured, or follow from measured constants, ωB97M-V's values with no outer waters were 9.3 powers of ten off on average (185% of their mean size), with a mean error of +9.3.", "log₁₀ K of exchange": {"ωB97M-V": 3.0, "PBE0-D3(BJ)": 2.7, "r²SCAN-D4": 4.7, "LC-ωPBE-D3(BJ)": 2.4, "CCSD(T)": 3.7}, "agreement": "The 5 methods agree in sign, and span 2.3, or 77% of ωB97M-V's value. They share the structures and the model of the water, whose errors aren't in that spread.", "in_another_continuum": {"ωB97M-V in C-PCM": 3.9}}], "free_energy's_parts_kJ_per_mol": {"ωB97M-V energy in a vacuum": -51.7, "ωB97M-V SMD solvation": 19.6, "B3LYP-D4 nuclear motion, with spin and symmetry": 15.3, "total with no outer waters": -16.9, "ωB97M-V change to the model with outer waters": -0.6, "total with 12 outer waters": -17.4}, "species": [{"species": "[NbO(O₂)₂(H₂O)₂]⁻", "spin": "singlet", "coordination_number": 7, "shape": "irregular, and nearest to pentagonal bipyramidal", "opposite_each_other": ["H₂O and O", "O of O₂ and O of O₂"], "bonds_to_the_centre": [{"donor": "O of O₂", "B3LYP-D4_lengths_Å": [1.996, 1.996, 2.022, 2.023], "ωB97M-V_bond_orders": [0.68, 0.67, 0.63, 0.62]}, {"donor": "O", "B3LYP-D4_lengths_Å": [1.756], "ωB97M-V_bond_orders": [1.69]}, {"donor": "H₂O", "B3LYP-D4_lengths_Å": [2.238, 2.505], "ωB97M-V_bond_orders": [0.29, 0.15]}], "ωB97M-V_charges_e": {"Nb": 1.68, "O₂, on average": -1.09, "H₂O, on average": 0.14, "O": -0.79}, "most_positive_proton": {"on": "O", "ωB97M-V_charge_e": 0.447, "B3LYP-D4_bond_length_Å": 0.972}, "ωB97M-V_levels_eV": {"highest filled": -8.864, "lowest empty": 0.79}, "ωB97M-V_dipole_D": 12.67, "ωB97M-V_SMD_solvation_energy_kJ_per_mol": -401.1, "CCSD_T1_diagnostic": 0.0223, "B3LYP-D4_zero_point_energy_kJ_per_mol": 163.6, "symmetry_number": 1, "searched": {"relaxations by the learned potential": 1056, "constitutions ranked by DFT": 126, "forms that DFT began to relax": 38}, "other_forms": [{"form": "[Nb(O₂)₂(OH)₂(H₂O)]⁻", "spin": "singlet", "shape": "pentagonal bipyramidal", "donors": {"O of O₂": 4, "OH": 2, "H₂O": 1}, "free_energy_above_it_with_no_outer_waters_kJ_per_mol": {"ωB97M-V": -7.8, "PBE0-D3(BJ)": -9.0, "r²SCAN-D4": -13.5, "LC-ωPBE-D3(BJ)": -8.7}}, {"form": "[Nb(O₂)₂(OH)₂]⁻", "spin": "singlet", "shape": "pentagonal pyramidal", "donors": {"O of O₂": 4, "OH": 2}, "free_energy_above_it_with_no_outer_waters_kJ_per_mol": {"ωB97M-V": -6.1, "PBE0-D3(BJ)": -15.6, "r²SCAN-D4": -11.8, "LC-ωPBE-D3(BJ)": -11.7}}], "forms_compared_with_outer_waters": {"about": "Each is from its own search, and as DFT left it. Their free energies are by ωB97M-V and the learned potential's vibrations, and are unsure by about 10 kJ/mol. ", "forms": [{"form": "[NbO(O₂)₂(H₂O)₂]⁻", "spin": "singlet", "shape": "pentagonal bipyramidal", "donors": {"O of O₂": 4, "H₂O": 2, "O": 1}, "free_energy_kJ_per_mol": 0}, {"form": "[Nb(O₂)₂(OH)₂(H₂O)]⁻", "spin": "singlet", "shape": "pentagonal bipyramidal", "donors": {"O of O₂": 4, "OH": 2, "H₂O": 1}, "free_energy_kJ_per_mol": 4}]}, "its_clusters_with_outer_waters": [{"hydrogen_bonds_given_to_the_outer_waters": 4, "hydrogen_bonds_taken_from_them": 7, "ωB97M-V_charge_on_them_e": -0.15, "B3LYP-D4_bonds_to_the_centre_Å": {"O of O₂": [1.997, 2.007, 2.026, 2.043], "O": [1.771], "H₂O": [2.176, 2.373]}, "ωB97M-V_chemical_potential_less_that_with_no_outer_waters_kJ_per_mol": -25.0}]}, {"species": "H₂O₂", "spin": "singlet", "the_ligands'_movable_protons_are_on": {"O": 2}, "most_positive_proton": {"on": "O", "ωB97M-V_charge_e": 0.427, "B3LYP-D4_bond_length_Å": 0.975}, "ωB97M-V_most_negative_donor's_charge_e": -0.43, "ωB97M-V_levels_eV": {"highest filled": -11.226, "lowest empty": 1.436}, "ωB97M-V_dipole_D": 2.77, "ωB97M-V_SMD_solvation_energy_kJ_per_mol": -37.8, "CCSD_T1_diagnostic": 0.012, "B3LYP-D4_zero_point_energy_kJ_per_mol": 68.7, "symmetry_number": 2, "searched": {"relaxations by the learned potential": 88, "constitutions ranked by DFT": 1, "forms that DFT began to relax": 1}, "its_clusters_with_outer_waters": [{"hydrogen_bonds_given_to_the_outer_waters": 2, "hydrogen_bonds_taken_from_them": 3, "ωB97M-V_charge_on_them_e": 0.06, "ωB97M-V_chemical_potential_less_that_with_no_outer_waters_kJ_per_mol": 17.4}, {"hydrogen_bonds_given_to_the_outer_waters": 2, "hydrogen_bonds_taken_from_them": 3, "ωB97M-V_charge_on_them_e": 0.05, "ωB97M-V_chemical_potential_less_that_with_no_outer_waters_kJ_per_mol": 14.0}, {"hydrogen_bonds_given_to_the_outer_waters": 2, "hydrogen_bonds_taken_from_them": 3, "ωB97M-V_charge_on_them_e": 0.04, "ωB97M-V_chemical_potential_less_that_with_no_outer_waters_kJ_per_mol": 11.1}]}, {"species": "[Nb(O₂)₃(H₂O)₂]⁻", "spin": "singlet", "coordination_number": 8, "shape": "irregular, and nearest to dodecahedral", "bonds_to_the_centre": [{"donor": "O of O₂", "B3LYP-D4_lengths_Å": [1.983, 1.984, 1.988, 1.989, 2.006, 2.006], "ωB97M-V_bond_orders": [0.71, 0.71, 0.7, 0.7, 0.65, 0.65]}, {"donor": "H₂O", "B3LYP-D4_lengths_Å": [2.247, 2.371], "ωB97M-V_bond_orders": [0.29, 0.23]}], "ωB97M-V_charges_e": {"Nb": 1.75, "O₂, on average": -1.03, "H₂O, on average": 0.17}, "most_positive_proton": {"on": "O", "ωB97M-V_charge_e": 0.444, "B3LYP-D4_bond_length_Å": 0.972}, "ωB97M-V_levels_eV": {"highest filled": -8.861, "lowest empty": 0.792}, "ωB97M-V_dipole_D": 13.28, "ωB97M-V_SMD_solvation_energy_kJ_per_mol": -388.6, "CCSD_T1_diagnostic": 0.022, "B3LYP-D4_zero_point_energy_kJ_per_mol": 173.6, "symmetry_number": 1, "searched": {"relaxations by the learned potential": 660, "constitutions ranked by DFT": 89, "forms that DFT began to relax": 22}, "other_forms": [{"form": "[Nb(O₂)₃(H₂O)]⁻", "spin": "singlet", "shape": "capped octahedral", "donors": {"O of O₂": 6, "H₂O": 1}, "free_energy_above_it_with_no_outer_waters_kJ_per_mol": {"ωB97M-V": -6.5, "PBE0-D3(BJ)": -15.0, "r²SCAN-D4": -7.3, "LC-ωPBE-D3(BJ)": -11.3}}, {"form": "[Nb(HO₂)(O₂)₂(OH)]⁻", "spin": "singlet", "shape": "pentagonal pyramidal", "donors": {"O of HO₂": 1, "O of O₂": 4, "OH": 1}, "the_ligands'_movable_protons_are_on": {"O": 1}, "free_energy_above_it_with_no_outer_waters_kJ_per_mol": {"ωB97M-V": 11.6, "PBE0-D3(BJ)": -0.1, "r²SCAN-D4": 10.0, "LC-ωPBE-D3(BJ)": 5.2}}], "B3LYP-D4_harmonic_wavenumbers_cm⁻¹": "91 121 130 136 168 175 182 207 222 223 229 235 264 348 449 469 478 484 532 548 558 565 612 659 880 888 919 1564 1574 3728 3749 3806 3827", "B3LYP-D4_atoms_Å": "Nb 0.000 0.000 0.000; O 0.556 1.388 1.303; O 1.410 1.393 0.098; O -1.924 0.519 0.233; O -1.388 0.917 -1.090; O -0.171 -1.341 1.483; O 0.996 -1.609 0.608; O 1.094 -0.218 -1.950; O -1.005 -1.764 -1.225; H 0.876 -1.043 -2.417; H 2.064 -0.165 -1.916; H -1.929 -1.601 -1.475; H -0.997 -2.623 -0.772", "forms_compared_with_outer_waters": {"about": "Each is from its own search, and as DFT left it. Their free energies are by ωB97M-V and B3LYP-D4's vibrations, since the learned potential's were in doubt here.", "forms": [{"form": "[Nb(O₂)₃(H₂O)₂]⁻", "spin": "singlet", "shape": "dodecahedral", "donors": {"O of O₂": 6, "H₂O": 2}, "free_energy_kJ_per_mol": 0}, {"form": "[Nb(O₂)₃(H₂O)]⁻", "spin": "singlet", "shape": "capped octahedral", "donors": {"O of O₂": 6, "H₂O": 1}, "free_energy_kJ_per_mol": 9}]}, "its_clusters_with_outer_waters": [{"hydrogen_bonds_given_to_the_outer_waters": 4, "hydrogen_bonds_taken_from_them": 8, "ωB97M-V_charge_on_them_e": -0.15, "B3LYP-D4_bonds_to_the_centre_Å": {"O of O₂": [1.976, 1.998, 2.001, 2.022, 2.024, 2.033], "H₂O": [2.172, 2.268]}, "ωB97M-V_chemical_potential_less_that_with_no_outer_waters_kJ_per_mol": -20.4}], "the_first_cluster's_B3LYP-D4_atoms_Å": "Nb 0.000 0.000 0.000; O 0.968 1.514 0.880; O 1.623 1.068 -0.357; O -1.744 1.007 0.275; O -1.293 1.022 -1.128; O -0.134 -0.849 1.832; O 0.776 -1.603 0.957; O 0.790 -0.855 -1.833; O -1.492 -1.617 -0.551; H 0.267 -1.536 -2.342; H 1.748 -1.145 -1.785; H -2.409 -1.441 -0.214; H -1.255 -2.508 -0.230; O -2.353 -2.383 2.449; H -3.039 -2.022 1.857; H -1.573 -1.805 2.266; O -2.517 -0.377 -3.220; H -1.953 -1.177 -3.289; H -2.138 0.112 -2.456; O -1.074 -4.807 -1.801; H -1.988 -5.124 -1.857; H -0.945 -4.568 -0.853; O -0.668 -2.559 -3.282; H -0.263 -2.835 -4.118; H -0.843 -3.394 -2.773; O 3.350 -1.505 -1.557; H 3.489 -1.553 -0.580; H 3.582 -2.385 -1.890; O 3.154 0.982 2.560; H 2.316 1.195 2.092; H 3.369 0.084 2.230; O -4.968 -0.829 -2.091; H -5.289 -1.714 -2.320; H -4.104 -0.735 -2.568; O -3.854 -0.792 0.428; H -3.319 0.033 0.434; H -4.354 -0.779 -0.425; O 3.447 -1.503 1.223; H 2.459 -1.587 1.253; H 3.791 -2.296 1.661; O -0.624 -3.975 0.817; H 0.065 -3.280 0.930; H -1.329 -3.698 1.442; O 4.268 2.023 0.112; H 3.425 1.726 -0.284; H 4.130 1.788 1.052; O -1.725 3.579 1.213; H -2.643 3.871 1.120; H -1.723 2.654 0.866"}], "run_times": ["a search by a learned potential (OrbMol-v2, with a cheap continuum), with single points by B3LYP-D4 in C-PCM water in PySCF, 3 runs (3 to 15 atoms): 18 to 192 s each on 8 vCPUs (AMD EPYC, Intel Xeon).", "relaxation of the likeliest forms by B3LYP-D4 in C-PCM water, in PySCF, 7 runs (15 to 16 atoms): 274 to 581 s each on 8 vCPUs (AMD EPYC, Intel Xeon).", "a search by a learned potential (OrbMol-v2, with a cheap continuum), with single points and forces by B3LYP-D4 in C-PCM water in PySCF, 2 runs (15 to 18 atoms): 358 to 434 s each on 8 vCPUs (AMD EPYC, Intel Xeon).", "a search by a learned potential (OrbMol-v2, with a cheap continuum and a closed-shell stand-in for the centre), with single points by B3LYP-D4 in C-PCM water in PySCF (15 atoms): 232 s on 8 vCPUs (AMD EPYC).", "a search by a learned potential (OrbMol-v2, with a cheap continuum and a closed-shell stand-in for the centre), with single points and forces by B3LYP-D4 in C-PCM water in PySCF, 2 runs (15 to 18 atoms): 165 to 674 s each on 8 vCPUs (AMD EPYC).", "relaxation of the likeliest forms by B3LYP-D4 in C-PCM water, in PySCF, 3 runs (3 to 9 atoms): 17 to 414 s each on 4 vCPUs (AMD EPYC, Intel Xeon).", "vibrations by B3LYP-D4 in C-PCM water, in PySCF, 5 runs (3 to 10 atoms): 5 to 255 s each on 4 vCPUs (AMD EPYC, Intel Xeon).", "def2-TZVPD single points in PySCF, in four functionals in SMD water, and in ωB97M-V also in C-PCM and a vacuum, 26 runs (3 to 16 atoms): 11 to 585 s each on 4 vCPUs (AMD EPYC, Intel Xeon).", "vibrations by B3LYP-D4 in C-PCM water, in PySCF, 3 runs (12 to 13 atoms): 92 to 169 s each on 16 vCPUs (AMD EPYC).", "a search of outer waters by a learned potential (OrbMol-v2, with a cheap continuum), 7 runs (40 to 49 atoms): 450 to 817 s each on 32 vCPUs (AMD EPYC, Intel Xeon).", "relaxation with outer waters by B3LYP-D4 in C-PCM water, in PySCF, 11 runs (40 to 49 atoms): 251 to 927 s each on 16 vCPUs (AMD EPYC, Intel Xeon).", "a search of outer waters by a learned potential (OrbMol-v2, with a cheap continuum), with a closed-shell stand-in for the centre, 4 runs (46 to 49 atoms): 895 to 1,437 s each on 32 vCPUs (AMD EPYC, Intel Xeon).", "def2-TZVPD single points in PySCF, in three functionals in SMD water, 4 runs (46 to 49 atoms): 860 to 1,136 s each on 16 vCPUs (AMD EPYC, Intel Xeon).", "vibrations with outer waters by B3LYP-D4 in C-PCM water, in PySCF, 9 runs (40 to 49 atoms): 796 to 1,850 s each on 32 vCPUs (AMD EPYC, Intel Xeon).", "def2-TZVPD single points in PySCF, in three functionals in SMD water, 3 runs (40 atoms): 822 to 1,223 s each on 8 vCPUs (AMD EPYC).", "a search by a learned potential (OrbMol-v2, with a cheap continuum), with single points by B3LYP-D4 in C-PCM water in PySCF (19 atoms): 188 s on 16 vCPUs (AMD EPYC).", "a search by a learned potential (OrbMol-v2, with a cheap continuum), with single points and forces by B3LYP-D4 in C-PCM water in PySCF (19 atoms): 377 s on 16 vCPUs (AMD EPYC).", "a search by a learned potential (OrbMol-v2, with a cheap continuum and a closed-shell stand-in for the centre), with single points and forces by B3LYP-D4 in C-PCM water in PySCF (19 atoms): 508 s on 16 vCPUs (AMD EPYC)."]}